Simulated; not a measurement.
{"formula": "CuMgMn3O8", "space_group": "C2/m", "property": "magnetic ordering temperature, exchange couplings and magnons", "method": {"name": "r²SCAN+U (U = 3 eV on Cu and 1.7 eV on Mn) fit to collinear orders' energies, with a classical Monte Carlo", "program": "The DFT code and UppASD 6.0.2", "known_error": "On oxides and fluorides with a U it was mostly too low, and came within a quarter of the measured ordering temperature for 7 of 9 in our first test but only 1 of 11 in a second, where it gave 0.1 to 2 times the measured one, and it was far too high for a ferromagnetic iodide."}, "notes": ["These values belong to the calculated collinear order, which may well not be the real one, and another order would have others.", "The couplings are from the energies of collinear orders, with the relaxed crystal held. 24 runs were made, in cells of up to 26 atoms. The k-meshes have 32 to 64 points.", "Without a U, this fit gave KCuF₃ five times its measured temperature, so with spins on Cu its temperatures may be far too high.", "The Curie–Weiss temperature is much rougher than an ordering temperature, and can have the wrong sign where couplings compete.", "A coupling's neighbours are the number of such pairs that an atom of its first site has, on average.", "With a U the couplings and magnons may still be too strong. Classical spins order too low, which can hide that in the temperature.", "An element's sites are numbered as they come in the structure.", "The remaining notes are on the crystal's structure and ground state.", "In our tests on ten oxides and oxychlorides of divalent Cu, the gap in r²SCAN with a U missed measured ones by 0.4 eV on average, and was from 1.0 too narrow to 0.4 too wide.", "r²SCAN+U can choose the wrong magnetic order, or give one to a crystal that really has none.", "Where Cu is beyond divalent, the gap and the moments can be false: r²SCAN with a U gave both to LaCuO₃, whose films are paramagnetic metals (Wang et al., arXiv:2504.07369, 2025).", "With a U, an order of the d orbitals can distort a crystal far more than it really does."], "caution": "Some of these results are doubtful; see the notes after them.", "values": {"curie_temperature_K": null, "mean_field_temperature_K": 130, "curie_weiss_temperature_K": 104, "model_keeps_the_order": null, "magnon_bandwidth_meV": null, "mean_spins_with_what_they_induce_μB": {"Cu": 1.0, "Mn1": 3.0, "Mn2": 3.0}, "chief_couplings": [{"pair": "Cu–Mn2", "distance_Å": 2.87, "neighbours": 4, "spins": "opposed", "J_meV": 2.3}, {"pair": "Cu–Mn2", "distance_Å": 5.04, "neighbours": 4, "spins": "opposed", "J_meV": -0.46}, {"pair": "Mn1–Mn2", "distance_Å": 2.87, "neighbours": 4, "spins": "parallel", "J_meV": 6.6}, {"pair": "Mn1–Mn2", "distance_Å": 5.04, "neighbours": 4, "spins": "parallel", "J_meV": 1.9}, {"pair": "Cu–Mn1", "distance_Å": 2.93, "neighbours": 2, "spins": "opposed", "J_meV": -10.2}, {"pair": "Cu–Mn1", "distance_Å": 4.93, "neighbours": 2, "spins": "opposed", "J_meV": -1.2}, {"pair": "Mn2–Mn2", "distance_Å": 2.93, "neighbours": 2, "spins": "parallel", "J_meV": 10.1}, {"pair": "Mn2–Mn2", "distance_Å": 5.74, "neighbours": 2, "spins": "parallel", "J_meV": -1.8}, {"pair": "Cu–Cu", "distance_Å": 5.74, "neighbours": 4, "spins": "parallel", "J_meV": -1.2}, {"pair": "Mn1–Mn1", "distance_Å": 5.74, "neighbours": 4, "spins": "parallel", "J_meV": -1.8}]}, "structure": {"cell": {"a": 9.867, "b": 5.857, "c": 5.975, "beta": 124.32}, "sites": [["Cu", "2a", 0, 0, 0], ["Mg", "2d", 0, 0.5, 0.5], ["Mn", "2b", 0, 0.5, 0], ["Mn", "4e", 0.25, 0.25, 0], ["O", "4i", 0.2397, 0, 0.1974], ["O", "4i", 0.2649, 0, 0.8032], ["O", "8j", 0.0189, 0.2773, 0.7874]], "relaxed_in": "r²SCAN+U (U = 3 eV on Cu and 1.7 eV on Mn)", "starting_structure": "a calculated one from the Materials Project"}, "ground_state": {"method": "r²SCAN+U", "program": "dft", "energy_above_hull_meV_per_atom": 57, "magnetic_order": "ferrimagnetic", "kind_of_order_is_decided_in_this_method": false}, "notes_on_the_results": {"notes": ["They are fitted to E = −Σ J e·e over pairs of unit vectors, so a positive J favours parallel spins. There are 16 couplings, out to 5.7 Å, which take in those of longer bonds. Of the couplings, 6 are too small to tell from none, and taken as none. The fit misses the energies by 0.24 meV per spin, where those energies span 29 meV per spin.", "All of one atom's couplings add up to: Cu +10.5, Mn1 +49.8, Mn2 +30.0 meV. In such a sum each counts as positive where it favours this order. In the model, parallel spins lie 7.6 meV per spin above this order, with the structure held.", "Cooled in UppASD, the model ends in a spiral or canted state, 0.04 meV per spin below this order. That gain is 0.3% of the cooled state's energy. In that state the Cu–Mn2 pairs at 2.87 Å that are opposed in this order have a mean cosine of −0.82, and the Cu–Cu pairs at 5.74 Å that are parallel in this order have a mean cosine of +0.34. The gain is under twice what the fit misses its own energies by, so it doesn't show which state is really lower.", "In a classical Monte Carlo (UppASD) the cooled state orders at 31 K, against 130 K in mean field. Since that state isn't the collinear order that was calculated, only the mean-field figure, which is nearly the same for both, is given as a value. In one direction its order has next to no stiffness, since its layers or chains are hardly coupled or since couplings cancel, and a lone layer or chain of such spins never quite orders. So the Monte Carlo's figure is only an estimate: the temperature at which the order spreads across the finite sample that was simulated, or across one of its layers. Whether and where the real crystal orders would depend on its anisotropy and on quantum fluctuations, which are left out. In a ferrimagnet the Curie–Weiss temperature describes only the susceptibility far above the transition, and says little about the transition itself.", "With the same couplings, quantum spins that all had one S would have mean-field and Curie–Weiss temperatures (S + 1)/S times as large as these classical ones. But the model's moments differ in size, and if the real spins do too, no such factor holds.", "The remaining notes are on the crystal's structure and ground state.", "The crystal's relaxation began in space group R-3m with 13 atoms in the primitive cell, and didn't keep that symmetry.", "The magnetic order is undecided, since the lowest states are too close to rank with confidence.", "The gap depends on the order: in r²SCAN+U and on the same k-points, another state, with opposed spins and no net moment, has a gap that is 0.17 eV wider."]}, "run_times": {"this_property": ["r²SCAN+U single point, 13 runs (spin-polarised): from 9 s (13 atoms, 4×4×4 k-mesh) to 29 s (26 atoms, 32 k-points) on 4 vCPUs (AMD EPYC), summing to 3.9 min.", "r²SCAN+U single point, 11 runs (26 atoms, 36 k-points, spin-polarised): 15 to 28 s each on 16 vCPUs (Intel Xeon), summing to 3.7 min.", "UppASD, classical Heisenberg Monte Carlo temperature scan with the model's ground state (4 spins and 28 couplings per cell, supercells of some thousands of spins): 37 s on 16 vCPUs (Intel Xeon).", "Together these used 84 vCPU-minutes."]}}